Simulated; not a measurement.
{"formula": "Ba4AlSb4", "space_group": "P4_2/nmc", "property": "plasma frequency and Fermi velocity", "method": {"name": "r²SCAN+rVV10", "program": "The DFT code and BoltzTraP2 26.3.1", "known_error": "In our tests on 28 metals, its plasma frequencies missed the measured ones by 13% in the median and were mostly too high, most of all in the magnets Fe and FeSn, at 1.7 and 2.6 times the measured."}, "notes": ["BoltzTraP2 interpolated the bands from 90 irreducible k-points. The sums over the Fermi surface are at 300 K, without spin–orbit coupling. The plasma frequency is Drude's, unscreened. All electrons are taken to have one mean free path λ, which isn't calculated. Correlations that make electrons heavier are left out."], "values": {"plasma_frequency_eV": 1.69, "rms_fermi_velocity_1e5_m_per_s": 2.53, "resistivity_times_mean_free_path_1e-16_ohm_m2": 45.3, "lowest_plasma_frequency_eV": 1.63, "highest_plasma_frequency_eV": 1.71, "resistivity_times_mean_free_path_along_best_axis_1e-16_ohm_m2": 44.0, "resistivity_times_mean_free_path_along_worst_axis_1e-16_ohm_m2": 48.4}, "structure": {"origin_choice": 2, "cell": {"a": 9.954, "c": 7.19}, "sites": [["Ba", "8g", 0.25, 0.0158, 0.5552], ["Al", "2a", 0.75, 0.25, 0.75], ["Sb", "8g", 0.25, 0.52, 0.0474]], "relaxed_in": "r²SCAN+rVV10", "starting_structure": "a calculated one from the Alexandria database"}, "ground_state": {"method": "r²SCAN+rVV10", "program": "dft", "energy_above_hull_meV_per_atom": 53, "magnetic_order": "none"}, "notes_on_the_results": {"notes": ["The plasma frequency is 1.71 eV in the ab plane and 1.63 along c, with a root mean square of 1.69. On their own k-mesh, these sums have 0.67 states per eV and atom at the Fermi level.", "The resistivity times λ is 44.0 × 10⁻¹⁶ Ω m² in the ab plane and 48.4 along c, with a harmonic mean of 45.3."]}, "run_times": {"this_property": ["r²SCAN+rVV10 single point with band energies, 5 runs (18 atoms, 72 k-points): from 10 s (bands at 24 k-points) to 3.4 min (bands at 320 k-points) on 16 vCPUs, summing to 6.1 min.", "BoltzTraP2, band interpolation and Boltzmann transport, 3 runs (18 atoms, 10 bands): from 2 s (24 irreducible k-points) to 2 s (90 irreducible k-points) on 4 vCPUs (AMD EPYC), summing to 6 s.", "Together these used 97 vCPU-minutes."]}}